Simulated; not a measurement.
{"formula": "Sr2PbMnCl8", "space_group": "P2/m", "property": "magnetic ground state among collinear orders", "method": {"name": "r²SCAN+U+rVV10 (U = 1.7 eV on Mn)", "program": "dft", "known_error": "On oxides and halides with a U in our tests, it told rightly whether a magnet has a net moment or is an antiferromagnet in 158 of 184, missed measured ordered moments by 0.3 μB on average, and gave an order to 10 of 11 that really have none. Its competing phases and elements may have used any of our builds. Put on one zero, their energies agreed within 0.13 meV per atom in nine of ten, but about one magnetic run in fifty ended in another state."}, "notes": ["The moments are spins alone, and a site's is that within a sphere whose radius is about 0.4 of its atom's shortest bond.", "The values with spin–orbit coupling rest on a further run, with no atom moved and the spins started along c. All the others leave it out.", "In our tests on five chlorides and bromides, the gap in r²SCAN with a U was up to 1.5 eV too narrow.", "With spin–orbit coupling a gap in r²SCAN+U+rVV10 is usually too narrow, so it needn't be nearer the real one than the gap without."], "caution": "Some of these results are doubtful; see the notes after them.", "values": {"magnetic_order": "antiferromagnetic", "kind_of_order_is_decided_in_this_method": false, "net_moment_μB_per_formula_unit": 0.0, "site_moments_μB": {"Mn": [4.53, -4.53]}, "with_spin_orbit": {"sizes_of_spin_moments_μB": {"Mn": 4.53}}, "without_it_on_the_same_k_points": {"sizes_of_spin_moments_μB": {"Mn": 4.53}}, "list_of_orders": [{"order": "the ground state's order (spins opposed in all of the Mn–Mn pairs at 6.31 Å, none at 6.48 Å and all at 8.53 Å)", "energy_meV_per_magnetic_atom": -0.4}, {"order": "spins opposed in none of the Mn–Mn pairs at 6.31 Å, all at 6.48 Å and all at 8.53 Å", "energy_meV_per_magnetic_atom": -0.3}, {"order": "spins opposed in none of the Mn–Mn pairs at 6.31 Å, none at 6.48 Å and all at 8.53 Å", "energy_meV_per_magnetic_atom": -0.2}, {"order": "spins opposed in all of the Mn–Mn pairs at 6.31 Å, all at 6.48 Å and all at 8.53 Å", "energy_meV_per_magnetic_atom": -0.2}, {"order": "parallel spins", "energy_meV_per_magnetic_atom": 0}]}, "structure": {"cell": {"a": 6.313, "b": 8.53, "c": 6.483, "beta": 89.64}, "sites": [["Sr", "2i", 0, 0.2607, 0], ["Pb", "1g", 0.5, 0, 0.5], ["Mn", "1h", 0.5, 0.5, 0.5], ["Cl", "2m", 0.2479, 0, 0.8639], ["Cl", "2n", 0.266, 0.5, 0.8247], ["Cl", "4o", 0.2704, 0.2766, 0.3579]], "relaxed_in": "r²SCAN+U+rVV10 (U = 1.7 eV on Mn)", "starting_structure": "a calculated one from the Alexandria database"}, "ground_state": {"method": "r²SCAN+U+rVV10", "program": "dft", "energy_above_hull_meV_per_atom": 75}, "notes_on_the_results": {"notes": ["By their coarse meshes of k-points, the list's energies can be several meV off.", "The lowest orders that were compared lie within 1 meV per magnetic atom of each other, so in this method the crystal would order only below about 10 K, if at all, unless other pairs of spins couple more strongly.", "The magnetic order is undecided, since the lowest states are too close to rank with confidence. One of them has a net moment of 5.0 μB per formula unit, and the values are for another. Spins are opposed in all of the Mn–Mn pairs at 6.31 Å and in none at 6.48 Å. The spins form alternating (110) layers, 5.1 Å apart. With its spins parallel, the net moment is 5.00 μB per formula unit, which counts the spin outside the spheres too.", "This is the lowest state found from eight collinear starts. The list's distances and energies, per Mn, are from rougher runs with fewer k-points, on the structure relaxed from parallel spins. With the full k-points, and relaxed only where that promised a gain, this state lies 0.4 meV per Mn below parallel spins. Relaxing this order promised next to no gain, so its structure is the one to which the parallel start relaxed. The gap depends on the order: in r²SCAN+U+rVV10 and on the same k-points, another state, with a net moment of 5.0 μB per formula unit, has a gap that is 0.11 eV narrower. The list leaves out further states, from −0.2 up."]}}